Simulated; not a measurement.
{"formula": "NiSe2", "space_group": "P-3m1", "property": "relaxed structure and formation energy", "method": {"name": "r²SCAN+rVV10", "program": "dft", "known_error": "On layered crystals in our tests, it missed measured formation enthalpies by 0.08 eV per atom and volumes by 1.9% on average. Its competing phases and elements may have used any of our builds. Put on one zero, their energies agreed within 0.13 meV per atom in nine of ten, but about one magnetic run in fifty ended in another state."}, "notes": ["A learned potential took the relaxation's first steps, and DFT finished it. No distortion of lower symmetry was looked for, except any that an order of spins or orbitals brings, so the crystal may be unstable against one.", "The hull is built from a list of measured and predicted phases of these elements, in the same method. Most of those were relaxed by a learned potential and then loosely by DFT, which in a few left the potential's cell as it was.", "In our tests the cohesive energies of 22 transition metals missed by 0.4 eV per atom on average, and a compound carries its elements' errors in proportion.", "The states at the Fermi level are averaged over about 0.1 eV.", "The formation energy is relative to ferromagnetic fcc Ni and trigonal Se."], "values": {"formation_energy_eV_per_atom": -0.341, "energy_above_hull_meV_per_atom": 5, "cohesive_energy_eV_per_atom": 3.78, "band_gap_eV": 0.0, "states_at_fermi_level_per_eV_per_atom": 0.43, "unenhanced_sommerfeld_coefficient_mJ_per_K2_per_mol_of_atoms": 1.02, "density_g_per_cm3": 6.64, "volume_Å3_per_atom": 18.05, "magnetic_order": "none", "dimensions_of_bonding": 2, "is_polar": false, "nearest_neighbours_Å": {"Ni–Se": 2.38}, "neighbours": {"Ni": "6 Se at 2.38 Å [NiSe₆ octahedron, angles 84 to 96°]", "Se": "3 Ni at 2.38 Å"}, "shortest_distances_of_other_pairs_Å": {"Ni–Ni": 3.55}, "lowest_mixture_of_other_formulas": [{"formula": "Ni5Se8", "space_group": "F-43m", "share_of_atoms": 0.542, "formation_energy_eV_per_atom": -0.344, "structure_is_from": "Alexandria"}, {"formula": "Ni3Se8", "space_group": "R-3", "share_of_atoms": 0.458, "formation_energy_eV_per_atom": -0.257, "structure_is_from": "Alexandria"}], "energy_above_that_mixture_meV_per_atom": -37}, "measured": ["Measured on NiSe2 (Pa-3): Sommerfeld coefficient 2.83 mJ/(K² mol of atoms) (give or take 1, by heat capacity).", "Measured on NiSe2 (Pa-3): density 6.7948 g/cm³ (300 K).", "Measured on NiSe2 (penroseite, Pa-3): density 6.7 g/cm³ (from X-ray cell).", "Measured on NiSe2 (pyrite, Pa-3): density 6.72 g/cm³ (powder, 298 K, pycnometry).", "Measured on NiSe2 (Pa-3): formation enthalpy -26 kcal/mol (298 K).", "Measured on NiSe2 (Pa-3): formation enthalpy -108.9 kJ/mol, or -0.3762 eV/atom (298 K, quoted from Gmelin's Handbook of Inorganic Chemistry).", "Measured on NiSe2 (Pa-3): formation enthalpy -108.78 kJ/mol.", "Measured on NiSe2 (Pa-3): volume 17.65 Å³/atom (diffraction).", "Measured on NiSe2 (Pa-3): volume 17.67 Å³/atom (diffraction)."], "structure": {"cell": {"a": 3.545, "c": 4.974}, "sites": [["Ni", "1a", 0, 0, 0], ["Se", "2d", "1/3", "2/3", 0.2453]], "relaxed_in": "r²SCAN+rVV10", "before_relaxation": {"source": "a calculated one from the Open Quantum Materials Database", "space_group": "P-3m1", "cell": {"a": 3.593, "c": 4.923}, "sites": [["Ni", "1a", 0, 0, 0], ["Se", "2d", "1/3", "2/3", 0.2463]]}}, "notes_on_the_results": {"notes": ["Through its 6 Se, Ni shares edges with 6 Ni.", "The strongest bonds, judged by their lengths, form layers, and the shortest contact between those is Se–Se at 3.26 Å.", "The crystal lies 5 meV per atom above another structure of this formula, a measured one (COD 1537617) in space group Pa-3. That structure has a formation energy of −0.346 eV per atom and 17.9 Å³ per atom, and is listed with 12 atoms in its primitive cell. On its own mesh of k-points, that structure's gap is zero in r²SCAN+rVV10 (a full calculation may find another magnetic order, and a gap that differs by about 1 eV).", "The relaxed crystal is itself among the listed phases, one built by analogy with a form of PtSe₂.", "No lower state came from starting with parallel or opposed spins. The first, coarse run had moments, which died in the relaxation."]}, "run_times": {"relaxation_and_ground_state": ["The learned potential PET-OMat, first guess at the structure, which DFT may not use (3 atoms): 7 s on 4 vCPUs (Intel Xeon).", "r²SCAN+rVV10 single point, 8 runs: from 5 s (3 atoms, 700 k-points, light settings) to 10 s (3 atoms, 700 k-points, spin-polarised, light settings) on 4 vCPUs (AMD EPYC), summing to 57 s.", "r²SCAN+rVV10 single point, 2 runs (6 atoms, spin-polarised, light settings): 8 s (432 k-points) and 15 s (350 k-points) on 16 vCPUs.", "r²SCAN+rVV10 relaxation, 3 runs (3 atoms): from 9 s to 12 s (both of those: 864 k-points, spin-polarised, 6 steps) on 16 vCPUs (AMD EPYC), summing to 32 s.", "r²SCAN+rVV10 single point with band energies (3 atoms, 972 k-points, bands at 439 k-points): 15 s on 4 vCPUs (Intel Xeon).", "Together these used 20 vCPU-minutes."]}}